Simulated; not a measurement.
{"reaction": "[Cu(OH)(H₂O)₅]⁺ + e⁻ ⇌ [Cu(OH)(H₂O)] + 4 H₂O", "what": "Reduction of Cu(II) with only water's ligands, at a net charge of +1, to Cu(I), with no proton", "about": "An equilibrium in water at 25 °C and infinite dilution, of the sort that decides what wet etches, cleans and polishes dissolve and keep in solution. A complex here has one central atom, and is given in its lowest form found, with whatever number of bound waters that has. Ions and ligands are crossed to fill series, so many of these species would really precipitate, polymerise or react further, or form too slowly to be seen, and none of that is considered.", "series": ["Reduction of M(II) with only water's ligands, at a net charge of +1, to M(I), with no proton", "Reduction of Cu(II) with only water's ligands, at a net charge of q, to Cu(I), with no proton"], "method": {"solvent": "There are two models of the water, both inside a continuum. The fuller one gives each solute 12 explicit outer waters, beyond any that are bound to its centre. The other has no outer waters. The continuum has no hydrogen bonds, and hydrates small or highly charged ions too weakly, so without outer waters a reaction that neutralises charge is often too favourable by many powers of ten.", "structures": "The learned potential OrbMol-v2, with a cheap continuum and corrections from DFT, searched the number of bound waters, the donors, the protons' places, the shape and the conformation. The lowest forms were then relaxed in B3LYP-D4 by PySCF, in C-PCM water with SMD's radii, with def2-SVP on H to F, def2-TZVP on heavier atoms (less the main groups' f functions), and diffuse functions on N, chalcogens and halogens. They were ranked by their free energy in ωB97M-V, the main method, less 8 kJ/mol for each bound water, which is our estimate of its gain from outer waters. The lowest was given outer waters, as were any close second and any likely form with one or two more bound waters, which may last only among outer ones. The lowest of those was then taken, by that method and the potential's vibrations, or by DFT's own where those were in doubt. It's used in every method. The model with no outer waters uses the form from which that cluster was begun, which needn't be its own lowest. Except under its clusters, a species is described below as it is with no outer waters.", "outer_waters": "The learned potential searched about 250 arrangements of the outer waters on that form, and B3LYP-D4 relaxed the whole of the likeliest cluster in which the solute keeps its protons and ligands. Its vibrations are from one-sided differences of DFT's forces, less the potential's estimate of their anharmonic error. A solute X has the chemical potential of X(H₂O)₁₂, less that of (H₂O)₁₂ at a twelfth of the liquid's concentration. One minimum so stands for the liquid's many arrangements. Bound waters may come off as it relaxes, which leaves more than 12 outer ones, and those further ones are subtracted at water's own chemical potential. The solute's conformation isn't searched again among the waters, so it may keep an inner hydrogen bond that they would really open. A free ligand, or an ion with only water's ligands, usually has the mean of two or three independent searches. Any CCSD(T) value with outer waters is ωB97M-V's, plus what CCSD(T) changes in the reaction without them, in which each proton is for this counted as H₃O⁺ less H₂O. There is none if a species has another form among the waters.", "free_energies": "All methods share the terms for nuclear motion: a rigid rotor with B3LYP-D4's unscaled harmonic vibrations, from differences of its forces, with Grimme's free-rotor entropy for modes under about 100 cm⁻¹. Small imaginary wavenumbers, which waters' nearly free turns often give, count as real. The terms include the spin's multiplicity and the symmetry number, which for a complex and its clusters is that of its donors on the nearest ideal polyhedron, halved if it's chiral and its ligand isn't. A linear complex has the whole molecule's, if that is larger. Other forms, conformers and orbital degeneracy aren't counted. Solutes are at 1 mol/L, and water is the pure liquid.", "energies": "Final energies are single points by PySCF, in the def2-TZVPD basis with density fitting, in SMD's continuum of water at 25 °C, with SMD18's radii for Br and I and at least 2 Å for each metal. Elements past Kr have def2's scalar-relativistic core potentials, and there is no other relativity, no spin–orbit coupling and no counterpoise correction. The second continuum is C-PCM, with 1.2 times the van der Waals radii (1.32 Å for H, and at least 2.4 Å for metals) and no surface tensions. The values in a vacuum are on the same structures. There most ions with two or more negative charges don't bind their last electrons, which only the basis holds in. ωB97M-V was repeated in def2-QZVPPD, as a check of the basis. Psi4 repeated ωB97M-V as a second code, with PCMSolver's IEF-PCM on the same spheres, in the median of five tilings. It began from PySCF's orbitals in a small basis, and took from PySCF SMD's surface tensions and any core potentials' integrals. Open shells are unrestricted. Several fillings of the centre's open shell were tried where its levels lie close.", "water": "With outer waters, a water molecule's chemical potential is the step from (H₂O)₁₂ to (H₂O)₁₃, by the means of about 16 searches of each. Without them, it's that of one molecule in the continuum, at 55.34 mol/L.", "protons": "With outer waters, the proton's chemical potential is calculated, as the step from (H₂O)₁₂ to H⁺(H₂O)₁₂. Without them it isn't calculated: its hydration free energy is −1112.5 kJ/mol, which Tissandier and colleagues derived from measurements (as given by Kelly, Cramer and Truhlar, J. Phys. Chem. B 111, 408).", "electrons": "The electron is at the standard hydrogen electrode, with H₂ gas at 1 bar calculated in the same method.", "properties": "Charges, spins and Wiberg's bond orders are of ωB97M-V's orbitals in SMD, in intrinsic atomic orbitals that are built on the free atoms' Hartree–Fock orbitals. The frontier levels are that calculation's too, where the lowest empty one is often a diffuse state, and the dipole is about the centre of mass.", "tests": "Of 464 species that were searched again with twice the starts, 13 came out over 14 kJ/mol lower with outer waters, which is 2.5 powers of ten in a constant, and 13 as much higher. The largest fall was 25 kJ/mol. Of 925 searches of outer waters on ions that had several, 1 ended over 25 kJ/mol above their middle one, or the lower of two. Such a stray is left out, but wouldn't be noticed in a complex with a ligand, which nearly always has only one. In 189 reactions with no outer waters, ωB97M-V/def2-QZVPPD was 2.9 kJ/mol from the main method on average (4.2% of their free energies' mean size). In 189 reactions with no outer waters, ωB97M-V by Psi4 was 0.9 kJ/mol from the main method on average (1.3% of their free energies' mean size).", "runs": "The runs below include those on rival forms, whose warnings needn't apply to the forms that are used."}, "results": [{"model": "with 12 outer waters", "equation": "[Cu(OH)(H₂O)₅]⁺ + e⁻ ⇌ [Cu(OH)(H₂O)] + 4 H₂O", "known_error": "Against 76 potentials that were measured, or follow from measured constants, ωB97M-V's values with 12 outer waters were 0.20 V off on average (34% of their mean size), with a mean error of +0.12. The other methods' average misses were: PBE0-D3(BJ) 0.19, r²SCAN-D4 0.31, CCSD(T) 0.08 (on 12). Between like-charged cases that differ only in the ion or the ligand, the 104 changes were off by 35% of their measured mean size, and 96% of the 83 of 0.2 V or more had the right sign. Within one oxidation state, the 46 changes were off by 14% of their measured mean size, and 100% of the 35 of 0.2 V or more had the right sign. The check of ωB97M-V, whose marks were 0.3 V, 50% and 85%, was passed. For the 4 with this case's charges, the mean error was +0.19. For the 12 with this ion, the mean error was −0.09, with a standard deviation of 0.09. For the 47 with only water's ligands, the mean error was +0.14, with a standard deviation of 0.27.", "scatter": "Independent searches of one solute's outer waters scatter by about 6 kJ/mol, which here is a standard deviation of about 0.05 in the value.", "standard potential against the hydrogen electrode, in V": {"ωB97M-V": 0.05, "PBE0-D3(BJ)": 0.25, "r²SCAN-D4": -0.04}, "agreement": "The 3 methods differ in sign, and span 0.29. They share the structures and the model of the water, whose errors aren't in that spread."}, {"model": "with no outer waters", "equation": "[Cu(OH)(H₂O)₅]⁺ + e⁻ ⇌ [Cu(OH)(H₂O)] + 4 H₂O", "known_error": "Against 76 potentials that were measured, or follow from measured constants, ωB97M-V's values with no outer waters were 0.47 V off on average (83% of their mean size), with a mean error of +0.43. The other methods' average misses were: PBE0-D3(BJ) 0.36, r²SCAN-D4 0.27, LC-ωPBE-D3(BJ) 0.44, CCSD(T) 0.29 (on 12). Between like-charged cases that differ only in the ion or the ligand, the 104 changes were off by 29% of their measured mean size, and 99% of the 83 of 0.2 V or more had the right sign. Within one oxidation state, the 46 changes were off by 18% of their measured mean size, and 100% of the 35 of 0.2 V or more had the right sign. The check of ωB97M-V, whose marks were 0.3 V, 50% and 85%, was missed. For the 4 with this case's charges, the mean error was +0.48. For the 12 with this ion, the mean error was +0.38, with a standard deviation of 0.18. For the 47 with only water's ligands, the mean error was +0.43, with a standard deviation of 0.37.", "standard potential against the hydrogen electrode, in V": {"ωB97M-V": 0.6, "PBE0-D3(BJ)": 0.46, "r²SCAN-D4": 0.18, "LC-ωPBE-D3(BJ)": 0.73}, "agreement": "The 4 methods agree in sign, and span 0.55, or 92% of ωB97M-V's value. They share the structures and the model of the water, whose errors aren't in that spread.", "in_another_continuum": {"ωB97M-V in C-PCM": 0.58}, "repeats": {"ωB97M-V": 0.604, "ωB97M-V/def2-QZVPPD": 0.574, "ωB97M-V by Psi4": 0.602}}], "free_energy's_parts_kJ_per_mol, with H₂ as the reductant": {"ωB97M-V energy in a vacuum": 1052.7, "ωB97M-V SMD solvation": 120.9, "the protons' cited hydration": -1112.5, "B3LYP-D4 nuclear motion, with spin and symmetry": -119.3, "total with no outer waters": -58.2, "ωB97M-V change to the model with outer waters": 53.7, "total with 12 outer waters": -4.6}, "species": [{"species": "[Cu(OH)(H₂O)₅]⁺", "spin": "doublet", "spins_tried": ["doublet"], "ωB97M-V_⟨S²⟩": 0.751, "coordination_number": 6, "shape": "octahedral", "opposite_each_other": ["H₂O and H₂O", "H₂O and H₂O", "H₂O and OH"], "bonds_to_the_centre": [{"donor": "OH", "B3LYP-D4_lengths_Å": [1.881], "ωB97M-V_bond_orders": [0.37]}, {"donor": "H₂O", "B3LYP-D4_lengths_Å": [2.039, 2.149, 2.152, 2.328, 2.335], "ωB97M-V_bond_orders": [0.15, 0.12, 0.12, 0.08, 0.08]}], "ωB97M-V_charges_e": {"Cu": 1.43, "H₂O, on average": 0.06, "OH": -0.75}, "ωB97M-V_spin_on_the_centre": 0.77, "most_positive_proton": {"on": "O", "ωB97M-V_charge_e": 0.438, "B3LYP-D4_bond_length_Å": 0.972}, "ωB97M-V_levels_eV": {"highest filled": -10.103, "lowest empty": -0.353}, "ωB97M-V_dipole_D": 8.16, "ωB97M-V_SMD_solvation_energy_kJ_per_mol": -352.3, "B3LYP-D4_zero_point_energy_kJ_per_mol": 347.7, "symmetry_number": 4, "searched": {"relaxations by the learned potential": 264, "constitutions ranked by DFT": 8, "forms that DFT began to relax": 6}, "other_forms": [{"form": "[Cu(OH)(H₂O)₄]⁺", "spin": "doublet", "shape": "square pyramidal", "donors": {"H₂O": 4, "OH": 1}, "free_energy_above_it_with_no_outer_waters_kJ_per_mol": {"ωB97M-V": 1.3, "PBE0-D3(BJ)": -1.6, "r²SCAN-D4": 2.1, "LC-ωPBE-D3(BJ)": -4.8}}, {"form": "[Cu(OH)(H₂O)₃]⁺", "spin": "doublet", "shape": "square planar", "donors": {"H₂O": 3, "OH": 1}, "free_energy_above_it_with_no_outer_waters_kJ_per_mol": {"ωB97M-V": 13.3, "PBE0-D3(BJ)": 8.0, "r²SCAN-D4": 15.1, "LC-ωPBE-D3(BJ)": 2.7}}], "B3LYP-D4_harmonic_wavenumbers_cm⁻¹": "13 37 50 62 71 83 84 97 101 110 129 134 151 162 175 178 196 231 294 296 318 345 387 394 446 452 493 517 540 549 653 791 1571 1572 1576 1578 1586 3745 3749 3750 3761 3761 3803 3817 3824 3825 3839 3840", "B3LYP-D4_atoms_Å": "Cu 0.000 0.000 0.000; O 2.136 0.075 -0.254; O 0.059 1.997 0.409; O -2.119 0.163 0.315; O -0.196 -1.829 -0.396; O 0.339 -0.341 2.278; O -0.215 0.677 -2.225; H 2.414 -0.294 -1.109; H 0.682 -2.225 -0.498; H 0.967 2.335 0.479; H -2.536 -0.701 0.165; H 0.386 1.396 -2.479; H 0.533 -1.280 2.428; H -2.540 0.758 -0.326; H 0.012 -0.055 -2.818; H -0.367 2.226 1.252; H 1.112 0.129 2.629; H 2.594 -0.463 0.412", "its_clusters_with_outer_waters": [{"hydrogen_bonds_given_to_the_outer_waters": 11, "hydrogen_bonds_taken_from_them": 6, "ωB97M-V_charge_on_them_e": 0.24, "B3LYP-D4_bonds_to_the_centre_Å": {"OH": [1.935], "H₂O": [2.023, 2.066, 2.077, 2.484, 2.528]}, "ωB97M-V_chemical_potential_less_that_with_no_outer_waters_kJ_per_mol": -20.0}, {"hydrogen_bonds_given_to_the_outer_waters": 11, "hydrogen_bonds_taken_from_them": 4, "ωB97M-V_charge_on_them_e": 0.32, "B3LYP-D4_bonds_to_the_centre_Å": {"OH": [1.938], "H₂O": [2.004, 2.047, 2.059, 2.49, 2.572]}, "ωB97M-V_chemical_potential_less_that_with_no_outer_waters_kJ_per_mol": -29.3}, {"its_form_in_this_cluster": {"form": "[Cu(OH)(H₂O)₄]⁺", "spin": "doublet", "shape": "square pyramidal", "donors": {"H₂O": 4, "OH": 1}}, "hydrogen_bonds_given_to_the_outer_waters": 8, "hydrogen_bonds_taken_from_them": 4, "ωB97M-V_charge_on_them_e": 0.22, "B3LYP-D4_bonds_to_the_centre_Å": {"OH": [1.92], "H₂O": [2.023, 2.04, 2.059, 2.312]}, "ωB97M-V_chemical_potential_less_that_with_no_outer_waters_kJ_per_mol": -19.6}], "the_first_cluster's_B3LYP-D4_atoms_Å": "Cu 0.000 0.000 0.000; O 2.479 0.419 -0.257; O -0.258 1.944 0.499; O -2.422 -0.206 0.513; O 0.123 -1.841 -0.582; O 0.385 -0.482 1.971; O -0.355 0.602 -1.956; H 2.806 -0.144 -0.995; H 0.905 -2.271 -0.192; H 0.546 2.476 0.283; H -2.532 -1.178 0.439; H 0.062 1.467 -2.233; H -0.173 -1.239 2.304; H -2.818 0.170 -0.307; H -0.025 -0.088 -2.581; H -0.398 2.038 1.478; H 1.334 -0.769 2.070; H 2.811 -0.017 0.559; O 0.696 2.955 -2.677; H 1.307 3.131 -1.922; H 1.264 2.892 -3.459; O 4.704 -1.281 4.073; H 4.574 -2.059 4.639; H 5.639 -1.320 3.818; O 0.678 -1.640 -3.087; H 0.245 -2.285 -3.665; H 0.419 -1.870 -2.129; O 3.222 -1.433 -2.182; H 2.394 -1.551 -2.710; H 3.953 -1.386 -2.816; O 2.963 -1.159 1.945; H 3.603 -1.245 2.690; H 3.030 -1.968 1.386; O -2.033 -2.931 0.361; H -1.176 -2.614 -0.079; H -2.364 -3.685 -0.147; O -0.610 1.817 3.186; H -0.154 0.964 3.019; H -1.566 1.570 3.177; O -3.113 0.833 -1.949; H -2.137 0.828 -2.083; H -3.362 1.769 -1.938; O -1.135 -2.509 2.882; H -1.571 -2.791 2.040; H -1.851 -2.166 3.438; O -3.222 1.007 2.812; H -3.566 0.342 3.427; H -3.001 0.509 1.984; O 2.095 3.038 -0.351; H 2.451 2.111 -0.299; H 2.725 3.617 0.102; O 2.781 -3.061 0.010; H 3.072 -2.600 -0.811; H 3.133 -3.961 -0.047"}, {"species": "[Cu(OH)(H₂O)]", "spin": "singlet", "coordination_number": 2, "shape": "linear", "opposite_each_other": ["H₂O and OH"], "bonds_to_the_centre": [{"donor": "OH", "B3LYP-D4_lengths_Å": [1.836], "ωB97M-V_bond_orders": [0.33]}, {"donor": "H₂O", "B3LYP-D4_lengths_Å": [1.924], "ωB97M-V_bond_orders": [0.19]}], "ωB97M-V_charges_e": {"Cu": 0.7, "H₂O": 0.11, "OH": -0.81}, "most_positive_proton": {"on": "O", "ωB97M-V_charge_e": 0.446, "B3LYP-D4_bond_length_Å": 0.973}, "ωB97M-V_levels_eV": {"highest filled": -8.976, "lowest empty": 0.593}, "ωB97M-V_dipole_D": 9.76, "ωB97M-V_SMD_solvation_energy_kJ_per_mol": -108.3, "B3LYP-D4_zero_point_energy_kJ_per_mol": 96.3, "symmetry_number": 1, "searched": {"relaxations by the learned potential": 264, "constitutions ranked by DFT": 6, "forms that DFT began to relax": 7}, "B3LYP-D4_harmonic_wavenumbers_cm⁻¹": "76 150 153 406 463 564 668 701 1592 3735 3796 3800", "B3LYP-D4_atoms_Å": "Cu 0.000 0.000 0.000; O -1.619 0.886 0.544; O 1.500 -0.958 -0.453; H -1.495 1.654 1.128; H -2.186 1.198 -0.182; H 2.103 -0.395 -0.961", "forms_compared_with_outer_waters": {"about": "Each is from its own search, and as DFT left it. Their free energies are by ωB97M-V and the learned potential's vibrations, and are unsure by about 10 kJ/mol. ", "forms": [{"form": "[Cu(OH)(H₂O)]", "spin": "singlet", "shape": "linear", "donors": {"H₂O": 1, "OH": 1}, "free_energy_kJ_per_mol": 0}, {"form": "[Cu(OH)(H₂O)₂]", "spin": "singlet", "shape": "T-shaped", "donors": {"H₂O": 2, "OH": 1}, "free_energy_kJ_per_mol": 8}]}, "its_clusters_with_outer_waters": [{"hydrogen_bonds_given_to_the_outer_waters": 3, "hydrogen_bonds_taken_from_them": 2, "ωB97M-V_charge_on_them_e": 0.0, "B3LYP-D4_bonds_to_the_centre_Å": {"OH": [1.854], "H₂O": [1.91]}, "ωB97M-V_chemical_potential_less_that_with_no_outer_waters_kJ_per_mol": -8.6}, {"hydrogen_bonds_given_to_the_outer_waters": 2, "hydrogen_bonds_taken_from_them": 2, "ωB97M-V_charge_on_them_e": -0.04, "B3LYP-D4_bonds_to_the_centre_Å": {"OH": [1.861], "H₂O": [1.905]}, "ωB97M-V_chemical_potential_less_that_with_no_outer_waters_kJ_per_mol": -16.4}], "the_first_cluster's_B3LYP-D4_atoms_Å": "Cu 0.000 0.000 0.000; O -1.581 0.770 0.744; O 1.420 -0.842 -0.844; H -1.520 1.769 0.717; H -2.345 0.539 0.149; H 2.284 -0.398 -0.738; O 4.128 -0.016 -0.318; H 4.314 -0.936 -0.009; H 4.669 0.093 -1.114; O -3.924 -2.362 -1.830; H -4.403 -2.903 -1.185; H -3.011 -2.749 -1.864; O -1.602 0.951 -3.026; H -2.289 0.699 -2.370; H -0.997 0.173 -3.077; O 4.418 -2.611 0.628; H 3.500 -2.946 0.454; H 4.998 -3.161 0.080; O -0.283 3.091 -2.006; H -0.399 3.817 -2.637; H -0.761 2.315 -2.406; O -1.276 3.405 0.496; H -2.108 3.901 0.464; H -0.943 3.387 -0.440; O 0.098 -1.245 -3.048; H 0.633 -1.491 -3.816; H 0.739 -1.072 -2.286; O -3.478 0.190 -1.073; H -3.696 -0.755 -1.300; H -4.326 0.658 -1.035; O -1.341 -3.269 -1.841; H -1.193 -3.154 -0.871; H -0.852 -2.529 -2.277; O 1.795 -3.226 0.155; H 1.627 -3.863 -0.575; H 1.651 -2.311 -0.256; O -0.860 -3.109 0.891; H 0.117 -3.214 0.787; H -1.158 -3.922 1.325; O 0.911 -4.966 -1.877; H 1.356 -4.894 -2.734; H 0.078 -4.449 -1.979"}], "run_times": ["a search by a learned potential (OrbMol-v2, with a cheap continuum), with single points by B3LYP-D4 in C-PCM water in PySCF, 3 runs (3 to 18 atoms): 18 to 184 s each on 8 vCPUs (AMD EPYC).", "relaxation of the likeliest forms by B3LYP-D4 in C-PCM water, in PySCF, 3 runs (12 to 18 atoms): 269 to 1,647 s each on 8 vCPUs (AMD EPYC).", "a search by a learned potential (OrbMol-v2, with a cheap continuum), with single points and forces by B3LYP-D4 in C-PCM water in PySCF, 2 runs (12 to 18 atoms): 88 to 137 s each on 8 vCPUs (AMD EPYC, Intel Xeon).", "relaxation of the likeliest forms by B3LYP-D4 in C-PCM water, in PySCF, 3 runs (3 to 12 atoms): 17 to 85 s each on 4 vCPUs (AMD EPYC).", "vibrations by B3LYP-D4 in C-PCM water, in PySCF, 4 runs (2 to 12 atoms): 5 to 229 s each on 4 vCPUs (AMD EPYC).", "def2-TZVPD single points in PySCF, in four functionals in SMD water, and in ωB97M-V also in C-PCM and a vacuum, 10 runs (2 to 18 atoms): 5 to 493 s each on 4 vCPUs (AMD EPYC, Intel Xeon).", "vibrations by B3LYP-D4 in C-PCM water, in PySCF, 3 runs (15 to 18 atoms): 246 to 338 s each on 16 vCPUs (AMD EPYC, Intel Xeon).", "a search of outer waters by a learned potential (OrbMol-v2, with a cheap continuum), 7 runs (42 to 54 atoms): 623 to 1,251 s each on 32 vCPUs (AMD EPYC).", "relaxation with outer waters by B3LYP-D4 in C-PCM water, in PySCF, 7 runs (42 to 54 atoms): 414 to 1,215 s each on 16 vCPUs (AMD EPYC, Intel Xeon).", "vibrations with outer waters by B3LYP-D4 in C-PCM water, in PySCF, 11 runs (42 to 54 atoms): 1,145 to 1,948 s each on 32 vCPUs (AMD EPYC, Intel Xeon).", "def2-TZVPD single points in PySCF, in three functionals in SMD water, 5 runs (45 to 54 atoms): 671 to 1,596 s each on 16 vCPUs (AMD EPYC, Intel Xeon).", "a search for forms with more bound waters by a learned potential (OrbMol-v2, with a cheap continuum), with single points by B3LYP-D4 in C-PCM water in PySCF (12 atoms): 48 s on 8 vCPUs (AMD EPYC).", "def2-TZVPD single points in PySCF, in three functionals in SMD water, 2 runs (42 atoms): 1,000 to 1,249 s each on 8 vCPUs (AMD EPYC).", "relaxation by B3LYP-D4 in C-PCM water, in PySCF (2 atoms): 17 s on 4 vCPUs (AMD EPYC).", "ωB97M-V/def2-QZVPPD single point in SMD water, in PySCF (18 atoms): 239 s on 8 vCPUs (AMD EPYC).", "ωB97M-V/def2-QZVPPD single point in SMD water, in PySCF, 3 runs (2 to 6 atoms): 5 to 41 s each on 4 vCPUs (AMD EPYC)."]}